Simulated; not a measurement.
{"material": "amorphous HfAl₂O₅", "defect": "electrons trapped by the film itself, singly and as a closed-shell pair", "method": "These results are calculated by density functional theory, in the hybrid HSE06 unless a key names another functional. The film is modelled by 6 periodic cells, with no surface, which were chosen from 8 for a low energy and a wide gap. First the learned potential PET-MAD-S 1.6 quenched them from the melt at about 70 K/ps, with springs to keep hot anions from pairing. r²SCAN then aged each by keeping whichever of over 100 local disturbances lowered it, and r²SCAN+rVV10 relaxed it to zero stress. Plain r²SCAN then relaxed its atoms once more. Each site is one cell, with the deepest trap that was found in it at each charge. A pair can lie elsewhere than a single carrier, or switch several bonds, so U needn't be one trap's. Our plane-wave PAW DFT code relaxed each charge at fixed volume and spin, first in r²SCAN (500 eV) from distorted starts and from the neighbouring charges' structures, and then in HSE06 (450 eV) from the best of those, at the k-point (¼, ¼, ¼), with Γ too for the band edges. Spin–orbit coupling and zero-point motion are left out. Charged cells have Kumagai and Oba's correction, and vertical levels that of Gake et al., both in our own code, with the film's dielectric constants from perturbation theory in r²SCAN, at Γ in one to three of its cells.", "known_error": "In our tests, mostly on vacancies, H and main-group guests in oxides and nitrides, a site's thermodynamic level in HSE06 moved by 0.05 eV in VASP at the same structures (root mean square), by 0.2 in a cell four times as large, and by 0.2 with 60% more starts, which moved a mean of six sites by 0.1. Most hardly moved, and a few by 1 eV or more. Those starts moved HSE06's vertical levels by 0.4 eV, and formation energies in both HSE06 and r²SCAN by 0.2, apart from two sites in Si₃N₄. Where we compared them, HSE06's gaps of such cells lay from about 1.5 eV under measured ones (SiO₂ and AlN) to about 1 over (Nb₂O₅), so whether a level near an edge is in a real film's gap isn't settled.", "check_against_measurements": "In HSE06, eleven vertical levels in amorphous oxides were 0.9 eV from measured absorption, photoemission and detrapping energies (root mean square), which misses our bar of 0.6, though an absorption also has the attraction that these leave out. The error in a change was 1.2 eV, against 2.1 for predicting none. HSE06's thermodynamic levels in two silicate glasses failed against redox potentials in melts: under 80% of pairs were in order, and changes were worse than predicting none. A melt compensates each charge and these cells don't, and the errors follow the defect's charge, by about 1 eV for each unit.", "definitions": "A level is the Fermi level at which two relaxed charges are equal in energy, whatever barrier lies between them. A vertical level keeps the atoms of its first charge, and has no attraction between electron and hole. Each method's edges are its own highest filled and lowest empty levels of the same cell with nothing added. They can be tail states, and they and the film's own traps can lie on the miscoordinated atoms that a fast quench leaves. U is the level at which a charge gains an electron less that at which it loses one. A carrier counts as spread if under about half of it lies in a sphere of 15 atoms' volume. So small a cell can't hold a shallow, hydrogen-like state. A state with no unpaired electron is spin-restricted. Each method has its own state of each charge, which is the lowest that it found, except that one with a spread carrier has to be 0.7 eV lower to count. Charges that weren't tried can be lower, as the film itself can trap further carriers. A bond is any contact within 0.45 Å of the covalent radii's sum that no third atom bridges at over 80°. An atom's spin or share is that in its Voronoi cell.", "charges_tried": ["0", "−1", "−2"], "site": "2 of 6", "the_host_cells_atoms_by_number_of_bonds_in_r2scan": {"Al": {"4": 13, "5": 8, "6": 7}, "Hf": {"6": 6, "7": 7, "8": 1}, "O": {"2": 2, "3": 49, "4": 19}}, "structure_before_relaxing_made_from_the_r2scan_host": {"lattice_angstrom": [[10.732, -0.236, -0.228], [-0.23, 10.615, 0.02], [-0.227, 0.023, 10.949]], "positions_angstrom": {"Al1": [4.7, 9.43, 9.65], "Al2": [2.92, 1.14, 8.83], "Al3": [5.49, 3.4, 0.52], "Al4": [5.31, 6.59, 3.25], "Al5": [2.24, 4.52, 8.93], "Al6": [5.73, 9.26, 7.14], "Al7": [6.22, 8.2, 0.74], "Al8": [2.58, 7.55, 4.81], "Al9": [5.25, 9.54, 4.17], "Al10": [9.05, 7.23, 0.06], "Al11": [7.95, 2.32, 3.15], "Al12": [4.5, 2.11, 3.25], "Al13": [7.86, 7.38, 3.32], "Al14": [5.04, 6.18, 6.59], "Al15": [5.91, 1.43, 9.15], "Al16": [9.43, 2.27, 7.7], "Al17": [-0.6, 1.37, 5.15], "Al18": [4.65, 0.27, 1.13], "Al19": [2.67, 4.89, 3.55], "Al20": [5.08, 3.78, 8.22], "Al21": [10.55, 3.86, 3.59], "Al22": [0.62, 2.43, 10.45], "Al23": [8.09, 4.91, 1.52], "Al24": [1.06, 1.83, 2.57], "Al25": [8.66, 4.99, 9.36], "Al26": [5.43, 4.01, 4.84], "Al27": [6.66, 6.83, 8.88], "Al28": [0.74, 5.28, 6.14], "Hf29": [8.53, -0.19, 9.1], "Hf30": [0.55, 10.45, 7.16], "Hf31": [2.9, 3.01, 6.3], "Hf32": [6.69, 1.67, 5.87], "Hf33": [3.79, 6.57, 0.07], "Hf34": [2.6, 7.97, 8.03], "Hf35": [10.46, 7.96, 4.89], "Hf36": [9.47, 9.7, 1.72], "Hf37": [1.23, 9.52, 10.48], "Hf38": [2.37, 10.08, 3.18], "Hf39": [0.43, 5.35, 0.76], "Hf40": [8.85, 2.06, 0.38], "Hf41": [9.8, 7.6, 8.19], "Hf42": [8.47, 5.2, 6.17], "O43": [7.37, 1.32, 10.04], "O44": [5.61, 3.12, 9.79], "O45": [8.56, 1.0, 2.12], "O46": [9.34, 3.96, -0.15], "O47": [6.26, 10.12, 8.63], "O48": [1.96, 6.53, 0.77], "O49": [9.52, 6.05, 1.44], "O50": [4.96, 7.33, 1.59], "O51": [9.13, 8.64, 3.42], "O52": [10.24, 9.81, 8.72], "O53": [1.07, 6.51, 4.94], "O54": [5.51, 7.72, 10.0], "O55": [2.69, 1.59, 3.19], "O56": [4.2, 3.96, 3.42], "O57": [10.38, 6.22, 6.79], "O58": [1.9, 4.11, 4.96], "O59": [4.45, 4.78, 0.48], "O60": [4.18, 9.16, 7.9], "O61": [0.35, -0.11, 5.1], "O62": [10.02, 4.21, 5.24], "O63": [8.95, 3.92, 7.9], "O64": [4.89, 0.15, 2.99], "O65": [1.16, 4.1, 10.24], "O66": [5.64, 5.45, 8.22], "O67": [8.44, 1.53, 4.71], "O68": [5.61, 9.82, 0.44], "O69": [3.46, 6.46, 3.61], "O70": [-0.24, 8.7, 0.62], "O71": [7.01, 5.95, 2.56], "O72": [1.09, 4.65, 2.64], "O73": [3.33, 3.12, 8.55], "O74": [2.4, 1.25, 7.08], "O75": [1.44, 8.68, 6.45], "O76": [8.18, 8.29, 9.41], "O77": [8.15, 6.2, 7.97], "O78": [7.16, 3.35, 1.19], "O79": [6.3, 2.51, 3.73], "O80": [7.91, 8.2, 1.21], "O81": [7.03, 3.76, 5.82], "O82": [9.57, 8.8, 6.56], "O83": [0.73, 0.12, 2.37], "O84": [0.29, 2.5, 1.15], "O85": [4.73, 2.02, 1.36], "O86": [9.45, 0.06, -0.01], "O87": [5.92, 10.25, 5.67], "O88": [3.42, 6.95, 6.39], "O89": [2.99, 6.09, 9.05], "O90": [5.65, 2.14, 7.56], "O91": [9.93, 6.18, 9.88], "O92": [-0.16, 1.77, 6.82], "O93": [1.49, 4.33, 7.38], "O94": [4.53, 2.18, 5.2], "O95": [6.24, 8.18, 3.67], "O96": [9.89, 1.83, 9.33], "O97": [4.4, 0.63, 9.7], "O98": [8.98, 3.76, 2.75], "O99": [2.82, 10.04, 1.22], "O100": [1.99, 10.06, 8.61], "O101": [8.11, 1.12, 7.39], "O102": [6.15, 7.59, 7.14], "O103": [7.46, 5.95, 10.43], "O104": [1.76, 1.18, 10.21], "O105": [3.13, 8.56, 10.18], "O106": [1.31, 8.53, 3.74], "O107": [0.9, 7.92, 9.18], "O108": [0.13, 2.37, 3.92], "O109": [3.63, 9.02, 4.52], "O110": [5.69, 5.81, 4.9], "O111": [8.69, 6.62, 4.74], "O112": [4.43, 4.34, 6.48]}}, "gap_in_hse06_ev": 5.89, "gap_in_r2scan_ev": 4.81, "levels": [{"charges": "0/−1", "above_valence_edge_in_hse06_ev": 5.65, "below_conduction_edge_in_hse06_ev": 0.24, "above_valence_edge_in_r2scan_ev": 4.73}, {"charges": "−1/−2", "above_valence_edge_in_hse06_ev": 4.72, "below_conduction_edge_in_hse06_ev": 1.17, "above_valence_edge_in_r2scan_ev": 3.97}, {"charges": "0/−2", "above_valence_edge_in_hse06_ev": 5.18, "below_conduction_edge_in_hse06_ev": 0.7, "above_valence_edge_in_r2scan_ev": 4.35}], "vertical_levels": [{"from_charge": "−1", "to_charge": "0", "above_valence_edge_in_hse06_ev": 4.12, "below_conduction_edge_in_hse06_ev": 1.77}, {"from_charge": "−2", "to_charge": "−1", "above_valence_edge_in_hse06_ev": 3.36, "below_conduction_edge_in_hse06_ev": 2.53}], "u_by_charge_in_hse06_ev": {"−1": -0.93}, "states_in_hse06": [{"charge": "0", "unpaired_electrons": 0, "lowest_of_the_charges_tried_at_fermi_levels": "below 5.18 eV", "unpaired_electrons_tried_in_either_method": [0], "starts": {"HSE06": 2, "r²SCAN": 3}, "largest_force_ev_per_angstrom": 0.012}, {"charge": "−1", "unpaired_electrons": 1, "carriers": "bound", "correction_included_in_hse06_ev": 0.13, "atoms_with_most_spin": [{"atom": "Hf29", "spin": 0.36, "bonds": "O at 2.05, O at 2.10, O at 2.16, O at 2.17, O at 2.22, O at 2.31, O at 2.42 Å"}, {"atom": "Hf30", "spin": 0.23, "bonds": "O at 2.09, O at 2.13, O at 2.14, O at 2.16, O at 2.20, O at 2.21, O at 2.28 Å"}], "other_minima": [{"uncorrected_energy_over_this_in_hse06_ev": 0.12, "unpaired_electrons": 1}, {"uncorrected_energy_over_this_in_hse06_ev": 0.21, "unpaired_electrons": 1}, {"uncorrected_energy_over_this_in_hse06_ev": 0.34, "unpaired_electrons": 1}], "unpaired_electrons_tried_in_either_method": [1], "starts": {"HSE06": 6, "r²SCAN": 12}, "largest_force_ev_per_angstrom": 0.032, "relaxed_positions_of_atoms_that_moved_over_0.15_angstrom": {"Hf30": [0.38, 10.53, 7.31], "O52": [10.34, 9.59, 8.94], "O61": [0.17, -0.12, 5.25], "O75": [1.29, 8.7, 6.61], "O82": [9.45, 8.78, 6.7], "O92": [-0.16, 1.92, 6.78], "O101": [8.01, 1.26, 7.35], "O107": [0.99, 7.79, 9.27]}}, {"charge": "−2", "unpaired_electrons": 0, "carriers": "bound", "lowest_of_the_charges_tried_at_fermi_levels": "above 5.18 eV", "correction_included_in_hse06_ev": 0.52, "shortest_new_or_shortened_unbridged_contacts_between_the_films_cations": ["Al21–Hf39 at 2.84 Å"], "trapped_pairs": [{"what": "a pair of electrons", "mainly_on": [{"atom": "Al21", "share": 0.39, "bonds": "O at 1.79, O at 1.83, O at 1.83, Hf at 2.84 Å"}, {"atom": "Hf39", "share": 0.23, "bonds": "O at 1.98, O at 2.23, O at 2.25, O at 2.27, O at 2.28, O at 2.51, O at 2.57, Al at 2.84 Å"}]}], "other_minima": [{"uncorrected_energy_over_this_in_hse06_ev": 1.07, "unpaired_electrons": 0}], "unpaired_electrons_tried_in_either_method": [0], "starts": {"HSE06": 2, "r²SCAN": 34}, "largest_force_ev_per_angstrom": 0.025, "relaxed_positions_of_atoms_that_moved_over_0.15_angstrom": {"Al11": [8.03, 2.12, 3.28], "Al12": [4.62, 2.03, 3.31], "Al13": [7.93, 7.41, 3.17], "Al17": [-0.43, 1.49, 5.15], "Al19": [2.93, 4.66, 3.35], "Al21": [10.35, 4.02, 3.42], "Al24": [1.3, 2.21, 2.54], "Al26": [5.43, 4.09, 5.0], "Hf33": [3.66, 6.54, 0.15], "Hf36": [9.64, 9.8, 1.76], "Hf39": [0.44, 5.04, 1.05], "O48": [1.9, 6.37, 0.95], "O55": [2.8, 1.59, 3.41], "O56": [4.57, 3.91, 3.42], "O58": [2.1, 4.16, 4.87], "O67": [8.57, 1.47, 4.83], "O69": [3.53, 6.33, 3.57], "O72": [2.05, 3.83, 2.09], "O79": [6.39, 1.93, 3.74], "O83": [0.83, 0.37, 2.34], "O94": [4.63, 2.27, 5.26], "O98": [8.66, 3.71, 2.91], "O108": [0.15, 2.52, 3.87]}}]}